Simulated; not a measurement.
{"formula": "Sr8N4F3", "space_group": "C2/m", "property": "relaxed structure and formation energy", "method": {"name": "r²SCAN", "program": "dft", "known_error": "On compounds other than oxides and halides in our tests, it missed measured formation enthalpies by 0.06 eV per atom and volumes by 1.6% on average. Its competing phases and elements may have used any of our builds. Put on one zero, their energies agreed within 0.13 meV per atom in nine of ten, but about one magnetic run in fifty ended in another state."}, "notes": ["A learned potential took the relaxation's first steps, and DFT finished it. No distortion of lower symmetry was looked for, except any that an order of spins or orbitals brings, so the crystal may be unstable against one.", "A label such as Sr1 counts that element's sites, in the structure's order.", "The formation energy is relative to fcc Sr (ferromagnetic in r²SCAN, unlike the real metal; the moments lower that metal by about 8 meV per Sr atom), N₂ molecules and F₂ molecules.", "Our list of phases has no other structure of this formula, so none was compared.", "Its gap is called direct or indirect in the zone of the magnetic cell, which is twice as large as the crystal's primitive cell and folds its bands.", "r²SCAN can choose the wrong magnetic order, or give one to a crystal that really has none."], "values": {"formation_energy_eV_per_atom": -1.712, "energy_above_hull_meV_per_atom": 83, "cohesive_energy_eV_per_atom": 4.12, "band_gap_eV": 0.63, "gap_is_direct": false, "least_direct_gap_eV": 0.77, "density_g_per_cm3": 4.41, "volume_Å3_per_atom": 20.43, "magnetic_order": "antiferromagnetic", "kind_of_order_is_decided_in_this_method": true, "net_moment_μB_per_formula_unit": 0.0, "dimensions_of_bonding": 3, "is_polar": false, "nearest_neighbours_Å": {"Sr–N": 2.5, "Sr–F": 2.65}, "neighbours": {"Sr1": "3 N (1 at 2.56 and 2 at 2.65 Å) and 2 F at 2.67 Å [SrN₃F₂ square pyramid]", "Sr2": "3 N (1 at 2.58 and 2 at 2.67 Å) and 3 F (2 at 2.65 and 1 at 2.84 Å) [SrN₃F₃ octahedron]", "Sr3": "2 N at 2.50 and 2.53 Å and 3 F (2 at 2.72 and 1 at 2.78 Å) [SrN₂F₃ square pyramid]", "Sr4": "4 N (1 at 2.59, 1 at 2.62 and 2 at 2.71 Å) and 1 F at 2.72 Å [SrN₄F square pyramid]", "N1": "6 Sr (2 at 2.50, 2 at 2.56 and 2 at 2.59 Å)", "N2": "6 Sr (2 at 2.53, 2 at 2.58 and 2 at 2.62 Å)", "N3": "6 Sr (2 at 2.65, 2 at 2.67 and 2 at 2.71 Å)", "F1": "6 Sr (2 at 2.72, 2 at 2.78 and 2 at 2.84 Å)", "F2": "6 Sr (2 at 2.65, 2 at 2.67 and 2 at 2.72 Å)"}, "shortest_distances_of_other_pairs_Å": {"Sr–Sr": 3.47}, "lowest_mixture_of_other_formulas": [{"formula": "Sr2NF", "space_group": "R-3m", "share_of_atoms": 0.8, "formation_energy_eV_per_atom": -2.072, "structure_is_by_analogy": true}, {"formula": "Sr2N", "space_group": "R-3m", "share_of_atoms": 0.2, "formation_energy_eV_per_atom": -0.683, "structure_is_from": "the Materials Project"}], "energy_above_that_mixture_meV_per_atom": 83}, "structure": {"cell": {"a": 10.597, "b": 10.842, "c": 7.515, "beta": 134.79}, "sites": [["Sr", "4g", 0, 0.236, 0], ["Sr", "4h", 0, 0.2381, 0.5], ["Sr", "4i", 0.2221, 0, 0.4681], ["Sr", "4i", 0.2397, 0, 0.9905], ["N", "2a", 0, 0, 0], ["N", "2c", 0, 0, 0.5], ["N", "4e", 0.25, 0.25, 0], ["F", "2d", 0, 0.5, 0.5], ["F", "4f", 0.25, 0.25, 0.5]], "relaxed_in": "r²SCAN", "before_relaxation": {"source": "a calculated one from the Alexandria database", "space_group": "C2/m", "cell": {"a": 10.686, "b": 10.944, "c": 7.576, "beta": 134.71}, "sites": [["Sr", "4g", 0, 0.2357, 0], ["Sr", "4h", 0, 0.2376, 0.5], ["Sr", "4i", 0.2204, 0, 0.4668], ["Sr", "4i", 0.2396, 0, 0.9903], ["N", "2a", 0, 0, 0], ["N", "2c", 0, 0, 0.5], ["N", "4e", 0.25, 0.25, 0], ["F", "2d", 0, 0.5, 0.5], ["F", "4f", 0.25, 0.25, 0.5]]}}, "notes_on_the_results": {"notes": ["The hull is built from a list of measured and predicted phases of these elements, in the same method. Most of those were relaxed by a learned potential and then loosely by DFT, which in a few left the potential's cell as it was. Unlike the crystal, the competing phases and elements weren't searched for opposed orders of spins that no one atom holds, which could lower some of them.", "Through its 2 to 4 N and 1 to 3 F, each Sr shares edges with 8 to 12 Sr, and corners with 6 to 9 Sr (Sr–N/F–Sr 95 to 180°).", "Each spin is spread over several atoms or lies between them. The spin density's absolute value adds up to 0.93 μB per formula unit, and the moments within atomic spheres, without their signs, to 0.13. The state that counts as parallel spins has a net moment of 1.00 μB per formula unit."]}, "run_times": {"relaxation_and_ground_state": ["The learned potential PET-MAD, first guess at the structure, which DFT may not use (15 atoms): 15 s on 4 vCPUs (AMD EPYC).", "r²SCAN single point (15 atoms, 3×3×3 k-mesh, spin-polarised): 16 s on 4 vCPUs (Intel Xeon).", "r²SCAN single point, 11 runs: from 10 s (15 atoms, 144 k-points, spin-polarised, light settings) to 28 s (15 atoms, 300 k-points, spin-polarised) on 16 vCPUs, summing to 3.2 min.", "r²SCAN relaxation (15 atoms, 5×5×5 k-mesh, spin-polarised, 4 steps): 13 s on 16 vCPUs (AMD EPYC).", "r²SCAN single point, 17 runs (spin-polarised): from 25 s (15 atoms, 48 k-points, light settings) to 5.2 min (30 atoms, 150 k-points) on 4 vCPUs (Intel Xeon), summing to 23 min.", "r²SCAN single point, 5 runs (30 atoms, 180 k-points, spin-polarised): 67 s to 3.9 min each on 16 vCPUs (Intel Xeon), summing to 9.3 min.", "r²SCAN single point with band energies, 2 runs (30 atoms, 180 k-points, spin-polarised): 77 s (bands at 14 k-points) and 4.0 min (bands at 145 k-points) on 16 vCPUs (Intel Xeon).", "Together these used 6.4 vCPU-hours."]}}